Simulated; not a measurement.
{"formula": "La4AgIn12", "space_group": "Im-3m", "property": "plasma frequency and Fermi velocity", "method": {"name": "r²SCAN", "program": "The DFT code and BoltzTraP2 26.3.1", "known_error": "In our tests on 28 metals, its plasma frequencies missed the measured ones by 13% in the median and were mostly too high, most of all in the magnets Fe and FeSn, at 1.7 and 2.6 times the measured."}, "notes": ["BoltzTraP2 interpolated the bands from 897 irreducible k-points. The sums over the Fermi surface are at 300 K, without spin–orbit coupling. The plasma frequency is Drude's, unscreened. All electrons are taken to have one mean free path λ, which isn't calculated. Correlations that make electrons heavier are left out."], "values": {"plasma_frequency_eV": 3.58, "rms_fermi_velocity_1e5_m_per_s": 5.2, "resistivity_times_mean_free_path_1e-16_ohm_m2": 22.2}, "structure": {"cell": {"a": 9.653}, "sites": [["La", "8c", 0.25, 0.25, 0.25], ["Ag", "2a", 0, 0, 0], ["In", "12d", 0.25, 0, 0.5], ["In", "12e", 0.2937, 0, 0]], "relaxed_in": "r²SCAN", "starting_structure": "a calculated one from the Alexandria database"}, "ground_state": {"method": "r²SCAN", "program": "dft", "energy_above_hull_meV_per_atom": 1, "magnetic_order": "none"}, "notes_on_the_results": {"notes": ["On their own k-mesh, these sums have 0.48 states per eV and atom at the Fermi level."]}, "run_times": {"this_property": ["r²SCAN single point with band energies (17 atoms, 5×5×5 k-mesh, bands at 16 k-points): 22 s on 4 vCPUs (AMD EPYC).", "r²SCAN single point with band energies, 10 runs (17 atoms, 5×5×5 k-mesh): from 10 s (bands at 29 k-points) to 1.8 min (bands at 897 k-points) on 16 vCPUs (AMD EPYC), summing to 7.2 min.", "BoltzTraP2, band interpolation and Boltzmann transport, 6 runs (17 atoms, 7 bands): from 3 s (16 irreducible k-points) to 17 s (897 irreducible k-points) on 4 vCPUs (AMD EPYC), summing to 41 s.", "Together these used 2.0 vCPU-hours."]}}